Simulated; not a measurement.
{"material": "amorphous SiO₂/largely crystalline HfO₂ with an oxide layer of 50% Sr and 50% Ta", "family": "dipole layers between amorphous silica and largely crystalline hafnia", "design": {"dopant": "Ta", "codopant": "Sr", "share": 50}, "added_cations_1e14_per_cm2": {"Sr": 3.63, "Ta": 3.63}, "method": "Learned potentials made this structure. NEP89 quenched the two films, and PET-MAD relaxed them, and then, with every mass set to 25 u, melted the middle of the stack at 5000 K, held it at 3200 K for 4.5 ps, cooled it to 1400 K in 9 ps and then to 100 K, and relaxed it. r²SCAN at 500 eV (PAW, Γ point, dipole correction) then relaxed it for up to 12 steps, towards 0.12 eV/Å. Atoms tagged 0 stayed where the potentials put them, and those tagged 2 moved as one body. The undoped stacks' and crystalline oxides' values were calculated beforehand in the DFT code, with the same PAW files. A threshold shift is the vacuum step of a blank, which is the same stack with a layer of HfO₂, less this stack's.", "check_against_measurements": "This method missed its check: for six elements, differences between mean shifts were 0.32 V off, where 0.25 was allowed and predicting no change gives 0.44. That supports a large change's direction, and not its size. The other quantities are unchecked. Measured with Sr alone, in other stacks: the most negative of five caps of unknown dose (Kirsch et al., Applied Physics Letters, 2008), whose shifts were 0.25 to 0.6 V in size (Sivasubramani et al., VLSI Symposium 2007).", "limits": "There is no silicon channel, gate metal or fixed charge, and the layer was put at the interface by hand. The potentials have no explicit long-range electrostatics. PET-MAD's energies favour large dipoles more than r²SCAN's do, so it probably exaggerates differences between layers. The slab's free faces can set its gap. The melt's height is fixed by an assumed volume for each oxide, which the added thickness mostly repeats.", "note": "This is one small glass. Its step scatters from glass to glass by 0.6 to 1.2 V, depending on the layer, so only the mean of many is a prediction. A state's shares are as the DFT code divides it among the atoms, and another division would give other shares.", "zero_of_the_shifts": "The blank only adds HfO₂ to HfO₂, which should shift nothing, yet its vacuum step lies 0.26 ± 0.05 V from that of the stack with no layer, for an unknown cause. So the zero of these shifts is unsure by about that much, and those from the blank were mostly more negative than the measured ones.", "threshold_shift_of_all_cells_V": {"mean": -0.627, "standard_error": 0.074, "cells": 128, "mean_from_the_stack_with_no_layer": -0.362}, "r2SCAN": {"vacuum_step_hafnia_less_silica_eV": 0.847, "slab_gap_eV": 3.247, "highest_filled_state_shares": {"O": 0.95, "Si": 0.0, "Hf": 0.05, "Ta": 0.0, "Sr": 0.0}, "lowest_empty_state_shares": {"O": 0.68, "Si": 0.25, "Hf": 0.01, "Ta": 0.02, "Sr": 0.04}, "threshold_shift_V": -2.371, "largest_force_left_eV_per_angstrom": 0.108, "dopants": {"Sr": {"effective_coordination_number": 4.9, "oxygen_bond_angstrom": 2.507, "share_of_its_oxygens_on_Si": 0.26, "share_of_its_oxygens_on_Hf": 0.47}, "Ta": {"effective_coordination_number": 4.49, "oxygen_bond_angstrom": 1.903, "share_of_its_oxygens_on_Si": 0.18, "share_of_its_oxygens_on_Hf": 0.47}}, "Si_O_Si_bridges": 46, "oxygens_on_one_Si": 4, "O_O_bonds": 0}, "structure_from_the_learned_potentials": {"cell_angstrom": [10.5, 10.5, 30.0], "elements": "O Si Si O O O Si O O O O Si O Si Si O Si Si O O O Si Si O O O O O O O O O Si O O O Si Si O O O Si O O O O Si O Si O Si O O O O Si O O Si Si O O Si Si O O Si O Si O O O Hf O O Hf O O Hf O O O Hf Hf Hf O O Hf O O Hf O O Hf O O O Hf O O O O O O Hf Hf O O O O O O O O O O O Hf Hf O O O O O O Hf Hf O O Hf O O Hf Hf Hf O O O O Hf O Hf Hf Hf O O O Ta O Sr O O O Sr O Ta O O O O O Ta Sr Ta O Sr", "tags": "1101111001111010111110111011011110010100000000110000011001111100100100001221221122211221221112221111111221112112122212211121221222112222211112211111111111111111111111", "positions_angstrom": [[1.508, 2.543, 9.973], [1.924, 8.187, 9.594], [0.545, 3.571, 9.099], [1.593, 1.28, 14.689], [10.438, 4.507, 10.297], [6.121, 3.388, 12.421], [5.038, 2.265, 12.012], [4.433, 6.752, 5.512], [5.133, 9.379, 6.008], [9.289, 0.592, 10.997], [4.83, 5.479, 9.745], [9.587, 5.609, 11.103], [9.626, 0.945, 13.582], [8.955, 9.348, 7.149], [5.727, 10.23, 13.291], [5.259, 4.156, 5.568], [0.385, 8.148, 12.01], [8.918, 10.496, 12.473], [1.086, 9.464, 16.309], [5.332, 1.413, 10.634], [8.498, 4.977, 12.166], [8.358, 6.497, 8.402], [2.986, 9.612, 11.84], [6.13, 5.99, 12.401], [3.535, 2.914, 11.82], [4.256, 7.725, 7.95], [8.86, 6.531, 9.964], [10.476, 6.568, 12.125], [6.817, 6.023, 8.326], [5.152, 1.233, 13.257], [9.603, 9.0, 12.541], [7.304, 10.229, 12.704], [6.226, 0.706, 9.488], [9.848, 2.943, 8.125], [9.446, 10.3, 8.363], [4.474, 9.414, 12.514], [4.066, 5.213, 5.946], [2.074, 2.194, 11.486], [5.896, 3.523, 7.979], [5.955, 1.586, 6.053], [10.474, 4.151, 5.836], [6.244, 3.152, 6.433], [1.408, 8.662, 8.186], [2.59, 8.597, 5.945], [10.284, 9.016, 6.223], [8.441, 7.936, 7.723], [6.882, 4.717, 11.839], [0.953, 2.643, 12.573], [6.064, 0.06, 6.667], [7.864, 3.404, 6.246], [1.165, 8.214, 6.653], [2.559, 4.74, 5.499], [1.379, 4.453, 8.002], [7.574, 1.605, 9.133], [2.407, 0.614, 11.716], [1.242, 4.994, 6.45], [0.971, 6.608, 6.482], [2.502, 6.66, 9.556], [0.344, 2.023, 13.976], [8.533, 0.341, 9.581], [7.186, 9.918, 9.935], [7.024, 4.267, 10.271], [9.262, 3.897, 6.91], [3.867, 6.323, 8.739], [3.085, 9.061, 10.318], [5.434, 0.229, 8.166], [4.122, 8.143, 6.351], [0.557, 8.364, 10.431], [6.134, 4.733, 9.04], [9.126, 5.378, 7.552], [7.634, 10.082, 6.51], [3.843, 5.244, 7.545], [5.486, 5.296, 16.784], [5.578, 7.62, 22.685], [5.577, 10.344, 22.491], [0.301, 2.07, 19.009], [9.078, 7.62, 22.683], [7.33, 5.134, 24.446], [0.278, 7.378, 19.231], [4.991, 3.986, 18.288], [9.08, 10.343, 22.492], [0.327, 2.693, 24.496], [9.078, 3.841, 24.073], [8.93, 4.755, 20.406], [5.572, 4.818, 20.293], [3.827, 5.135, 24.446], [9.076, 2.37, 22.683], [3.653, 7.33, 19.156], [3.827, 7.943, 24.498], [7.327, 2.692, 24.501], [9.022, 10.126, 20.368], [0.474, 0.968, 20.782], [5.967, 9.47, 14.675], [9.079, 9.09, 24.075], [0.328, 7.942, 24.498], [0.329, 10.385, 24.448], [0.274, 8.956, 20.623], [2.011, 4.619, 20.424], [0.477, 1.548, 16.974], [6.482, 8.703, 17.54], [7.286, 6.3, 20.867], [3.758, 0.996, 20.81], [2.002, 8.475, 18.94], [0.327, 5.135, 24.446], [2.078, 3.84, 24.073], [7.447, 7.483, 19.142], [3.879, 6.216, 20.832], [7.373, 0.936, 20.936], [7.328, 10.383, 24.448], [9.149, 8.633, 18.703], [7.251, 3.78, 20.209], [9.08, 5.094, 22.488], [3.885, 3.65, 20.542], [2.079, 10.343, 22.491], [5.578, 5.094, 22.49], [5.578, 2.369, 22.686], [9.558, 3.555, 17.966], [5.578, 3.841, 24.073], [7.327, 6.505, 22.972], [5.727, 6.352, 18.783], [0.12, 3.629, 20.44], [4.126, 9.008, 20.157], [2.078, 2.369, 22.683], [7.183, 9.023, 20.331], [3.828, 2.693, 24.499], [3.828, 1.254, 22.974], [3.888, 2.276, 18.908], [7.328, 7.942, 24.5], [2.077, 5.094, 22.49], [2.078, 9.09, 24.074], [5.378, 0.995, 18.731], [4.042, 7.217, 17.133], [0.327, 6.504, 22.972], [5.579, 9.091, 24.075], [0.326, 1.254, 22.973], [2.078, 7.621, 22.682], [3.828, 10.384, 24.449], [0.433, 6.666, 17.216], [1.842, 8.664, 12.618], [2.106, 10.024, 20.35], [10.148, 3.224, 14.87], [7.327, 1.255, 22.974], [3.827, 6.505, 22.972], [5.646, 10.472, 20.364], [7.944, 1.796, 16.203], [7.369, 4.656, 16.184], [1.868, 6.687, 14.751], [2.152, 0.725, 16.522], [3.302, 2.141, 16.85], [3.968, 5.999, 13.664], [8.974, 6.138, 18.96], [5.726, 6.976, 15.317], [3.739, 9.889, 16.32], [7.629, 7.309, 13.837], [2.001, 3.293, 18.834], [8.758, 3.357, 16.302], [2.125, 5.933, 18.936], [4.133, 4.699, 15.595], [9.206, 0.838, 18.855], [0.35, 6.17, 20.853], [9.484, 7.986, 15.107], [5.124, 8.594, 16.293], [1.981, 4.577, 16.731], [0.695, 7.718, 15.744], [2.146, 0.69, 18.662], [9.038, 10.215, 16.755]]}, "structure_after_r2SCAN": {"cell_angstrom": [10.5, 10.5, 30.0], "elements": "O Si Si O O O Si O O O O Si O Si Si O Si Si O O O Si Si O O O O O O O O O Si O O O Si Si O O O Si O O O O Si O Si O Si O O O O Si O O Si Si O O Si Si O O Si O Si O O O Hf O O Hf O O Hf O O O Hf Hf Hf O O Hf O O Hf O O Hf O O O Hf O O O O O O Hf Hf O O O O O O O O O O O Hf Hf O O O O O O Hf Hf O O Hf O O Hf Hf Hf O O O O Hf O Hf Hf Hf O O O Ta O Sr O O O Sr O Ta O O O O O Ta Sr Ta O Sr", "tags": "1101111001111010111110111011011110010100000000110000011001111100100100001221221122211221221112221111111221112112122212211121221222112222211112211111111111111111111111", "positions_angstrom": [[1.514, 2.553, 9.987], [1.892, 8.154, 9.602], [0.545, 3.571, 9.099], [1.574, 0.935, 14.583], [10.428, 4.496, 10.276], [6.183, 3.206, 12.386], [5.031, 2.124, 12.062], [4.433, 6.752, 5.512], [5.133, 9.379, 6.008], [9.276, 0.506, 10.993], [4.832, 5.479, 9.733], [9.561, 5.569, 11.095], [9.582, 0.84, 13.547], [8.955, 9.348, 7.149], [5.697, 10.105, 13.332], [5.259, 4.156, 5.568], [0.341, 8.097, 12.008], [8.86, 10.408, 12.461], [0.966, 9.01, 16.155], [5.297, 1.267, 10.677], [8.485, 4.881, 12.126], [8.358, 6.497, 8.402], [2.953, 9.555, 11.855], [6.061, 5.809, 12.292], [3.55, 2.836, 11.855], [4.256, 7.725, 7.95], [8.832, 6.507, 9.964], [10.453, 6.515, 12.089], [6.817, 6.023, 8.326], [5.122, 1.122, 13.33], [9.521, 8.905, 12.516], [7.246, 10.188, 12.662], [6.214, 0.631, 9.518], [9.848, 2.943, 8.125], [9.446, 10.3, 8.363], [4.438, 9.358, 12.508], [4.066, 5.213, 5.946], [2.07, 2.137, 11.498], [5.896, 3.523, 7.979], [5.955, 1.586, 6.053], [10.474, 4.151, 5.836], [6.244, 3.152, 6.433], [1.408, 8.662, 8.186], [2.59, 8.597, 5.945], [10.284, 9.016, 6.223], [8.441, 7.936, 7.723], [6.884, 4.564, 11.802], [0.958, 2.534, 12.608], [6.064, 0.06, 6.667], [7.864, 3.404, 6.246], [1.165, 8.214, 6.653], [2.559, 4.74, 5.499], [1.379, 4.453, 8.002], [7.548, 1.557, 9.182], [2.406, 0.56, 11.646], [1.242, 4.994, 6.45], [0.971, 6.608, 6.482], [2.477, 6.63, 9.516], [0.36, 1.806, 13.982], [8.518, 0.29, 9.59], [7.183, 9.832, 9.89], [7.024, 4.175, 10.223], [9.262, 3.897, 6.91], [3.867, 6.323, 8.739], [3.064, 8.987, 10.334], [5.434, 0.229, 8.166], [4.122, 8.143, 6.351], [0.517, 8.317, 10.421], [6.134, 4.733, 9.04], [9.126, 5.378, 7.552], [7.634, 10.082, 6.51], [3.843, 5.244, 7.545], [5.411, 4.773, 16.707], [5.589, 6.966, 22.538], [5.588, 9.689, 22.344], [0.284, 1.497, 18.939], [9.089, 6.965, 22.536], [7.341, 4.479, 24.299], [0.283, 6.784, 19.072], [4.994, 3.412, 18.118], [9.091, 9.689, 22.344], [0.338, 2.039, 24.349], [9.089, 3.186, 23.926], [8.946, 4.144, 20.23], [5.598, 4.214, 20.169], [3.838, 4.48, 24.299], [9.087, 1.715, 22.536], [3.648, 6.727, 19.031], [3.838, 7.288, 24.351], [7.338, 2.038, 24.354], [9.016, 9.502, 20.225], [0.497, 0.337, 20.639], [6.003, 9.212, 14.618], [9.09, 8.436, 23.928], [0.34, 7.288, 24.35], [0.34, 9.73, 24.301], [0.28, 8.331, 20.466], [2.039, 4.031, 20.287], [0.459, 1.114, 16.874], [6.509, 8.128, 17.357], [7.309, 5.677, 20.696], [3.755, 0.376, 20.648], [2.009, 7.884, 18.78], [0.338, 4.48, 24.299], [2.09, 3.186, 23.925], [7.454, 6.879, 18.97], [3.854, 5.583, 20.685], [7.374, 0.3, 20.774], [7.339, 9.728, 24.301], [9.15, 8.054, 18.545], [7.256, 3.168, 20.065], [9.091, 4.439, 22.341], [3.926, 3.032, 20.387], [2.09, 9.688, 22.344], [5.59, 4.44, 22.343], [5.59, 1.715, 22.538], [9.448, 3.016, 18.025], [5.59, 3.186, 23.926], [7.338, 5.851, 22.825], [5.703, 5.78, 18.657], [0.144, 3.018, 20.364], [4.124, 8.392, 20.022], [2.09, 1.714, 22.536], [7.17, 8.4, 20.159], [3.839, 2.039, 24.352], [3.839, 0.599, 22.827], [3.901, 1.67, 18.769], [7.34, 7.287, 24.353], [2.088, 4.439, 22.342], [2.089, 8.435, 23.926], [5.362, 0.359, 18.565], [4.075, 6.7, 17.012], [0.338, 5.85, 22.825], [5.59, 8.436, 23.928], [0.338, 0.6, 22.826], [2.089, 6.966, 22.534], [3.839, 9.73, 24.302], [0.465, 6.12, 16.999], [1.768, 8.66, 12.61], [2.111, 9.414, 20.202], [10.218, 2.982, 14.944], [7.338, 0.6, 22.827], [3.838, 5.851, 22.825], [5.644, 9.856, 20.226], [7.972, 1.388, 16.049], [7.324, 4.218, 16.153], [1.804, 6.402, 14.429], [2.108, 0.22, 16.416], [3.313, 1.593, 16.714], [3.896, 5.554, 13.567], [9.001, 5.56, 18.794], [5.617, 6.612, 15.057], [3.649, 9.354, 16.114], [7.507, 7.191, 13.668], [2.006, 2.685, 18.729], [8.734, 2.951, 16.311], [2.133, 5.327, 18.76], [4.044, 4.256, 15.489], [9.209, 0.253, 18.738], [0.376, 5.554, 20.684], [9.412, 7.502, 14.974], [5.089, 8.105, 16.157], [1.904, 3.925, 16.621], [0.641, 7.256, 15.574], [2.142, 0.09, 18.492], [8.922, 9.719, 16.65]]}, "run_times": ["melt and quench of 2 cells with the learned potential PET-MAD, 64 runs (166 atoms): 3,141 to 6,192 s each on 4 vCPUs (AMD EPYC).", "r²SCAN relaxation, 128 runs (166 atoms): 117 to 1,399 s each on 16 vCPUs (AMD EPYC, Intel Xeon).", "HSE06 single point, 4 runs (166 atoms): 472 to 750 s each on 16 vCPUs (AMD EPYC, Intel Xeon)."]}